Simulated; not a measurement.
{"formula": "ScTiFe2", "space_group": "P4/mmm", "property": "optical response and colour of a metal", "method": {"name": "r²SCAN", "program": "dft", "known_error": "In our tests on 21 metals, its reflectance near 633 nm missed the measured one by 4 percentage points in the median, but by 19 to 28 in copper, TiN and AuAl₂, and in an earlier test by 38 in VN."}, "notes": ["The spectrum is that of independent particles, without local fields or spin–orbit coupling. The free electrons' damping isn't calculated, but taken as 0.1 eV. The transitions between bands are smeared by 0.1 eV, and their lifetimes, which would smooth peaks and dips, are left out.", "A reflectance is a flat surface's at normal incidence, and the colour is that of its mirror reflection in daylight. They and ε are means over polarisations. The film is free-standing and has that mean ε, and the sunlight is AM1.5G. The sphere is far smaller than the wavelength, and a value for a range is a mean over photon energy.", "These are the figures of the magnetic order that is given, and can change much with that order. The plasma energy and colour can be far off if the moments are false.", "The lowest plasmon is taken as the first energy at which ε₁ rises through zero with an ε₂ under 2, or under 5 if that zero is sharp. The strongest peak of energy loss can lie far higher. Over 8 eV ε₁ often grazes zero, so the plasmon can be many eV wide, and another zero could have counted. Its energy hasn't been tested against measurement.", "The remaining notes are on the crystal's structure and ground state.", "r²SCAN puts the magnetic metals Cr, Fe and Co too low in energy beside many of their compounds, so one that has been made can seem unstable, most of all where that element is among its competing phases.", "r²SCAN can give a metal moments that are too large, or that the real one lacks, and can choose the wrong order."], "values": {"unscreened_plasma_energy_of_free_electrons_eV": 4.98, "least_unscreened_plasma_energy_over_polarisations_eV": 4.53, "polarisation_of_plasmon_and_onset": "across c", "lowest_plasmon_eV": 14.4, "interband_onset_eV": null, "reflectance_percent": {"450 nm": 47, "550 nm": 48, "633 nm": 52, "650 nm": 52}, "permittivity_at_633_nm": {"ε1": 0.45, "ε2": 18}, "interband_ε2": {"0.5 eV": 38, "0.75 eV": 27, "1 eV": 21, "1.25 eV": 18, "1.5 eV": 19, "2 eV": 17, "3 eV": 14, "5 eV": 8.5}, "colour_CIELAB": {"L*": 75, "a*": 3, "b*": 2, "C*": 4}, "sunlight_absorbed_by_an_opaque_piece_percent": 44, "daylight_through_a_10_nm_film_percent": 28, "width_of_hyperbolic_range_eV": 0.0, "absorption_of_a_small_sphere_in_water_um2_per_um3": {"400 to 700 nm": 15, "700 to 1350 nm": 6.8}, "mean_interband_ε2_from_800_to_2500_nm": 23}, "structure": {"cell": {"a": 3.149, "c": 6.207}, "sites": [["Sc", "1a", 0, 0, 0], ["Ti", "1b", 0, 0, 0.5], ["Fe", "2h", 0.5, 0.5, 0.2848]], "relaxed_in": "r²SCAN", "starting_structure": "a calculated one from the Alexandria database"}, "ground_state": {"method": "r²SCAN", "program": "dft", "energy_above_hull_meV_per_atom": 138, "magnetic_order": "ferrimagnetic"}, "notes_on_the_results": {"notes": ["The free electrons' plasma energy is 4.98 eV (5.2 across c and 4.5 along c). The plasmon is given for light polarised across c, where the crystal conducts best. That polarisation's ε₁ first rises through zero at 1.56 eV, but with an ε₂ of 17 that is too damped to count as a plasmon. The lowest zero that is sharp, or has little loss, is the plasmon at 14.40 eV.", "For light polarised across c, the ε₂ of the transitions between bands is already over 1 at 0.3 eV, the lowest energy that is looked at, so no onset is given. A clear window, in which it stays under 1 just above the plasmon, is looked for only where the plasmon lies under 5 eV.", "At 633 nm, by axis, ε is 2.6 + 19i across c and −3.8 + 16i along c. Depending on the polarisation, it reflects 51% across c and 55% along c, a contrast of 4 points.", "The absorption of a small sphere of it in water has no strong, clear peak between 0.5 and 5 eV, but rises to 61 μm² per μm³ by 5 eV. The sphere's plasmon needs ε₁ near −3.5 and a small ε₂.", "From 1.66 eV to 2.13 eV, ε₁ is negative for one polarisation and positive for another, and that is the widest of several such stretches. But to count as hyperbolic it has to be larger in size than ε₂ in both, and no such range is 0.05 eV wide. Within that stretch it comes nearest at 1.84 eV, where ε is 3.1 + 18i across c and −5.4 + 20i along c."]}, "run_times": {"this_property": ["r²SCAN single point with independent-particle optics (4 atoms, 3,388 k-points, 847-point k-mesh for the optics, 71 bands, k·p interpolation between the k-points, spin-polarised): 98 s on 4 vCPUs (Intel Xeon)."]}}